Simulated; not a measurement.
{"formula": "Na2Zn3(SeO3)4", "space_group": "C2/c", "property": "an insulator's quasiparticle gap, as photoemission measures it", "method": {"name": "G₀W₀, starting from the crystal as relaxed in r²SCAN", "program": "dft", "settings": {"start": "HSE06"}, "as_run": ["G₀W₀ from HSE06, by the DFT code, on the structure that r²SCAN relaxed in the DFT code, with the screening's full dependence on frequency and without spin–orbit coupling or phonons. G₀W₀'s gap includes the effect of the self-energy's off-diagonal terms."], "by_quantity": ["band gap, least direct gap: G₀W₀ from HSE06"], "in_general": "One step of many-body perturbation theory corrects a starting functional's band edges for screened exchange and correlation. Excitons, phonons and spin–orbit coupling, which usually lower absorption edges, are left out. Started from r²SCAN it averaged 0.1 eV above 24 simple solids' measured gaps, and started from HSE06 0.3, scattering by 0.2. Those tests extrapolated the basis, where this calculation takes the DFT code's correction for it, and their errors needn't hold where compact d or f levels form a band edge. None of these tests had the self-energy's off-diagonal terms. The DFT code calculates the quasiparticle levels. Our own scripts extrapolate them in k-points, apply the DFT code's correction for the incomplete basis and the effect of its off-diagonal terms, interpolate the corrections onto the crystal's denser bands, and for heavy atoms may estimate spin–orbit coupling from its effect in r²SCAN."}, "caution": "Some of these results are doubtful; see the notes after them.", "structure": {"cell": {"a": 12.209, "b": 6.704, "c": 14.573, "beta": 90.2}, "sites": [["Na", "8f", 0.1266, 0.1345, 0.465], ["Zn", "4e", 0, 0.2315, 0.25], ["Zn", "8f", 0.0075, 0.3122, 0.868], ["Se", "8f", 0.1403, 0.33, 0.0682], ["Se", "8f", 0.1813, 0.1014, 0.7313], ["O", "8f", 0.0301, 0.4009, 0.14], ["O", "8f", 0.0679, 0.2107, 0.9845], ["O", "8f", 0.0982, 0.0879, 0.6368], ["O", "8f", 0.1274, 0.3088, 0.7808], ["O", "8f", 0.1283, 0.0892, 0.2964], ["O", "8f", 0.1752, 0.4515, 0.524]], "relaxed_in": "r²SCAN", "starting_structure": "a measured one from the Crystallography Open Database"}, "values": {"band_gap_by_G₀W₀_from_HSE06_in_eV": 6.89, "least_direct_gap_by_G₀W₀_from_HSE06_in_eV": 6.98, "excess_of_the_least_direct_gap_over_the_band_gap_by_G₀W₀_from_HSE06_in_eV": 0.09}, "notes_on_the_results": {"notes": ["G₀W₀ from HSE06, by the DFT code, on the structure that r²SCAN relaxed in the DFT code, with the screening's full dependence on frequency and without spin–orbit coupling or phonons. G₀W₀'s gap includes the effect of the self-energy's off-diagonal terms.", "Band gap by G₀W₀: 6.89 eV, indirect, from the zone-boundary point k = (1, 0, 0) to Γ. The least direct gap is 6.98 eV, at the zone-boundary point k = (1, 0, 0). Here k is in the reciprocal axes of the conventional cell.", "In HSE06, G₀W₀'s two edge states lie 5.12 eV apart. With bare exact exchange in place of HSE06's exchange and correlation they would lie 12.7 eV apart, so screening and the bands' mixing together take back 5.8 eV. The quasiparticles' weights Z are 0.81 at the top and 0.84 at the bottom.", "Convergence: 12 k-points, with the screening and the empty bands cut off at 100 eV, give an unconverged 6.52 eV between the two states that form the edges once the basis is corrected, but before the bands mix. Extrapolating the mesh, from 4 and 12 points, changes that by −0.01 eV. The DFT code's own correction for the incomplete basis, taken from two further runs on that finer mesh, one without it and one with it and with the program's own choice of bands and screening cutoff, changes it by +0.38 eV. The self-energy's off-diagonal terms, which let the bands mix, are from one more run on that mesh, and change the gap by −0.01 eV. The numerical error is about ±0.25 eV, mostly from the basis. That error's share from the basis isn't measured for this crystal, but is taken as 40% of the correction, and at least 0.25 eV. That of the mixing isn't estimated, and is left out.", "Where HSE06 mixes Zn's filled 3d levels into the valence top, the off-diagonal terms can undo part of that and raise the top, though no second code has checked by how much. The weights Z, the gaps between the same states and any remark on the bands' order are for the states before they mix. The compact d levels of Zn converge very slowly with the basis in GW, so where they form a band edge, the gap rests on the DFT code's correction for that basis, and may be off by a few tenths of an eV. But its accuracy isn't established for Zn, where the error may be larger. Spin–orbit coupling changes r²SCAN's gap by under 0.02 eV.", "The self-energy's off-diagonal terms, which G₀W₀ usually leaves out, are included here. They change its band gap by −0.01 eV, and that figure may be off by an amount that isn't measured for this crystal."], "on_the_method": {"caveats": ["Where HSE06 mixes Zn's filled 3d levels into the valence top, the off-diagonal terms can undo part of that and raise the top, though no second code has checked by how much. The weights Z, the gaps between the same states and any remark on the bands' order are for the states before they mix. The compact d levels of Zn converge very slowly with the basis in GW, so where they form a band edge, the gap rests on the DFT code's correction for that basis, and may be off by a few tenths of an eV. But its accuracy isn't established for Zn, where the error may be larger.", "The self-energy's off-diagonal terms, which G₀W₀ usually leaves out, are included here. They change its band gap by −0.01 eV, and that figure may be off by an amount that isn't measured for this crystal.", "The numerical error is about ±0.25 eV, mostly from the basis. That error's share from the basis isn't measured for this crystal, but is taken as 40% of the correction, and at least 0.25 eV. That of the mixing isn't estimated, and is left out."], "uncertainty_of_the_calculation": {"band gap": "0.25 eV"}}}, "run_times": {"this_calculation": ["G₀W₀@HSE06 quasiparticle energies with their ground state (42 atoms, 4 k-points, 1,544 bands, 100 eV screening cutoff): 1.7 min on 16 vCPUs (Intel Xeon).", "G₀W₀@HSE06 quasiparticle energies with their ground state (42 atoms, 12 k-points, 1,544 bands, 100 eV screening cutoff): 1.7 min on 60 vCPUs (AMD EPYC).", "G₀W₀@HSE06 quasiparticle energies without the basis correction, with their ground state (42 atoms, 12 k-points, 1,544 bands, 100 eV screening cutoff): 4.2 min on 16 vCPUs (Intel Xeon).", "G₀W₀@HSE06 quasiparticle energies with the basis correction, with their ground state (42 atoms, 12 k-points, 973 bands, 100 eV screening cutoff): 5.1 min on 16 vCPUs (Intel Xeon).", "G₀W₀@HSE06 quasiparticle energies with the basis correction and off-diagonal terms, with their ground state (42 atoms, 12 k-points, 973 bands, 100 eV screening cutoff): 2.3 min on 16 vCPUs (Intel Xeon).", "r²SCAN single point with band energies, 2 runs (42 atoms, 16 k-points, bands at 3 k-points): 11 to 26 s each on 16 vCPUs (Intel Xeon).", "r²SCAN+SOC single point with band energies (42 atoms, 16 k-points, with a search for the band edges over many further k-points): 3.0 min on 16 vCPUs (Intel Xeon).", "Together these used 6.2 vCPU-hours."]}}